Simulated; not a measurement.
{"formula": "C10H14CuN4O12", "space_group": "P-1", "property": "band gap and magnetic moments under pressure", "method": {"name": "r²SCAN+rVV10, from cells of slightly less and more volume with the shape and atoms relaxed, at 0 K", "program": "dft", "known_error": "In our tests of r²SCAN on nine mostly stiff crystals without moments, the gap's dE/d ln V was on average 1.0 eV from the measured one and its dE/dP 7 meV per GPa, though a soft crystal's error per GPa can be many times that, and those tests say nothing of a magnet's slopes."}, "notes": ["Its molecules, chains or layers are only weakly bound to one another, so the modulus, and any slope per GPa, is rough.", "The remaining notes are on the crystal's structure and ground state.", "r²SCAN binds monovalent Cu in oxides too weakly against divalent Cu and the metal, by about 0.1 eV for each Cu atom in our test against measurement. So it makes Cu₂O unstable against CuO and Cu, though the real one is stable.", "Without a U, the gap in r²SCAN+rVV10 of a compound with moments on an open d shell can be several times too narrow.", "r²SCAN+rVV10 can choose the wrong magnetic order, or give one to a crystal that really has none."], "caution": "The crystal's structure or ground state is in some doubt; see the notes after the results.", "values": {"gap_slope_with_pressure_meV_per_GPa": -60.4, "gap_slope_with_log_volume_eV": 1.1, "least_direct_gap_slope_with_log_volume_eV": 1.1, "log_moment_slope_with_log_volume": null, "hydrostatic_bulk_modulus_GPa": 18.2}, "structure": {"cell": {"a": 4.953, "b": 6.28, "c": 13.725, "alpha": 93.43, "beta": 105.84, "gamma": 113.66}, "sites": [["Cu", "1a", 0, 0, 0], ["C", "2i", 0.0674, 0.8761, 0.1925], ["C", "2i", 0.1527, 0.794, 0.6199], ["C", "2i", 0.2536, 0.92, 0.295], ["C", "2i", 0.269, 0.2583, 0.8657], ["C", "2i", 0.4527, 0.9212, 0.7029], ["O", "2i", 0.0774, 0.6838, 0.9103], ["O", "2i", 0.0768, 0.3368, 0.3595], ["O", "2i", 0.1636, 0.836, 0.5291], ["O", "2i", 0.3296, 0.4024, 0.6177], ["O", "2i", 0.3467, 0.233, 0.9599], ["O", "2i", 0.4564, 0.3815, 0.8243], ["N", "2i", 0.2411, -0.001, 0.137], ["N", "2i", 0.4716, 0.8797, 0.7994], ["H", "2i", 0.0497, 0.2606, 0.5271], ["H", "2i", 0.131, 0.4499, 0.1132], ["H", "2i", 0.1921, 0.8501, 0.3595], ["H", "2i", 0.2258, 0.6507, 0.9626], ["H", "2i", 0.2941, 0.7785, 0.8268], ["H", "2i", 0.3644, 0.3866, 0.6901], ["H", "2i", 0.4643, 0.5142, 0.389]], "relaxed_in": "r²SCAN+rVV10", "starting_structure": "a measured one from the Crystallography Open Database"}, "ground_state": {"method": "r²SCAN+rVV10", "program": "dft", "energy_above_hull_meV_per_atom": 147, "band_gap_eV": 1.87, "magnetic_order": "ferromagnetic", "kind_of_order_is_decided_in_this_method": false}, "notes_on_the_results": {"notes": ["With 2% less and more volume (steps of 0.02 in ln V), and the shape and atoms relaxed, in the same magnetic order, the pressure changes by +0.39 and −0.33 GPa, which is a bulk modulus of 18.2 GPa. Each 1% of volume changes a by 0.42%, b by 0.70% and c by 0.22%, and the angles too.", "The r²SCAN+rVV10 gap changes by −21 meV when squeezed and by +23 meV when stretched, so dE/d ln V is 1.10 eV and dE/dP is −60.4 meV per GPa.", "The gap stays direct, so the least direct gap has nearly the same slope.", "The moments are too weak for a slope, at 0.028 μB per atom. From the squeezed cell to the stretched one, the integral of the spin density's size is 0.028, 0.028 and 0.028 μB per atom.", "The remaining notes are on the crystal's structure and ground state.", "Its volume ends 8% smaller than in the measured structure from which it began. The calculation leaves out thermal and zero-point expansion.", "The magnetic order is undecided, since the lowest states are too close to rank with confidence.", "The gap depends on the order: in r²SCAN+rVV10 and on the same k-points, another state, with opposed spins and no net moment, has a gap that is 0.06 eV wider."]}, "run_times": {"this_property": ["r²SCAN+rVV10 relaxation in a fixed cell, 11 runs (41 atoms, 120 k-points, spin-polarised): from 36 s (1 step) to 3.3 min (8 steps) on 16 vCPUs, summing to 23 min.", "r²SCAN+rVV10 single point with band energies, 3 runs (41 atoms, 120 k-points, spin-polarised): from 35 s (bands at 55 k-points) to 51 s (bands at 56 k-points) on 16 vCPUs, summing to 2.2 min.", "Together these used 6.6 vCPU-hours."]}}